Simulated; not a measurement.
{"formula": "Sr2Ir2Si", "space_group": "C2/c", "property": "Mössbauer parameters", "of": {"nucleus": "193Ir"}, "method": {"name": "r²SCAN", "program": "dft", "known_error": "These runs use's own PAW data, which differ from the ground state's."}, "notes": ["Spin–orbit coupling is left out, which can move the gradients at and beside Ir. In our tests it moved some heavy elements' by next to nothing, and Bi's in Bi₂Se₃ by over half."], "values": {"sites": {"Ir": {"isomer_shift_mm_per_s": 1.3, "quadrupole_splitting_mm_per_s": -5.47, "Vzz_1e21_V_per_m2": -33.5, "asymmetry": 0.6, "Vzz_axis": "at 46° to its shortest bond (to Si)"}}}, "structure": {"cell": {"a": 9.848, "b": 6.189, "c": 7.423, "beta": 100.05}, "sites": [["Sr", "8f", 0.1468, 0.1285, 0.1357], ["Ir", "8f", 0.1305, 0.36, 0.5099], ["Si", "4e", 0, 0.5555, 0.25]], "relaxed_in": "r²SCAN", "starting_structure": "a calculated one from the Open Quantum Materials Database"}, "ground_state": {"method": "r²SCAN", "program": "dft", "energy_above_hull_meV_per_atom": 9, "magnetic_order": "none"}, "notes_on_the_results": {"notes": ["The parameters are for atoms at rest. Velocities are for the γ ray of 73 keV. The splitting has the sign of eQVzz, for the ground level's tabulated quadrupole moment Q of +751 mb (Stone, IAEA, INDC(NDS)-0833, 2021).", "By Löwdin's projections in the DFT code, Ir's d orbitals hold 8.17 electrons, and dxy + dx²−y² − (dxz + dyz)/2 − dz² is +0.20, with z along the axis of Vzz. These counts move charge from anions to cations, so they compare only between sites with like neighbours, and to about 0.03 electron. A positive imbalance makes Vzz more positive, but uneven p orbitals, which aren't counted, often outweigh it.", "The isomer shift is against Ir metal, from the density at the nucleus by a straight line that is fitted to the measured shifts of 7 sites. So few sites make the known error itself unsure, and five of them are complex ions, which we calculated in salts of our own choice."]}, "run_times": {"this_property": ["r²SCAN single point with electric field gradients (10 atoms, 1,960 k-points): 62 s on 16 vCPUs (Intel Xeon).", "r²SCAN single point with electric field gradients on a coarser k-mesh as a check (10 atoms, 972 k-points): 2.6 min on 4 vCPUs (Intel Xeon).", "r²SCAN single point (10 atoms, 400 k-points): 13 s on 16 vCPUs (AMD EPYC).", "Together these used 30 vCPU-minutes."]}}